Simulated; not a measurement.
{"formula": "TiZn6Al", "space_group": "Cmmm", "property": "Bader charges", "method": {"name": "r²SCAN, with Bader's analysis of the density", "program": "our DFT code", "known_error": "In our tests on over 100 crystals, our DFT code's and VASP's mean charges of an element differed by 0.01 e in the median, and by about 0.3 e at most, in perchlorates, where our DFT code's match a calculation with all the electrons."}, "notes": ["Sites are numbered by element in the order of the structure's list, and are given only where an element's atoms differ by 0.05 e or more.", "A Bader charge is not an oxidation state: in a salt it's usually smaller, and in an alloy it also counts how the atoms share the space.", "Our own script averages the atoms' charges, and gives any maximum of the density on a bond between two like atoms of a non-metal or metalloid to those atoms.", "Electrons between the atoms, as in an electride, count as an atom's unless the density has a maximum there."], "structure": {"cell": {"a": 6.531, "b": 8.703, "c": 4.146}, "sites": [["Ti", "2a", 0, 0, 0], ["Zn", "4e", 0.25, 0.25, 0], ["Zn", "4h", 0.2788, 0, 0.5], ["Zn", "4j", 0, 0.2194, 0.5], ["Al", "2b", 0.5, 0, 0]], "relaxed_in": "r²SCAN", "starting_structure": "a calculated one from the Alexandria database"}, "values": {"mean_charges_e": {"Ti": 1.2, "Zn": -0.37, "Al": 1.03}, "charges_of_unlike_sites_e": {"Zn1": -0.39, "Zn2": -0.61, "Zn3": -0.11}, "mean_basin_volumes_Å3": {"Ti": 11.3, "Zn": 15.9, "Al": 11.0}}, "ground_state": {"method": "r²SCAN", "program": "our DFT code", "energy_above_hull_meV_per_atom": 106, "magnetic_order": "none"}, "run_times": {"this_property": ["Our DFT code, r²SCAN single point with Bader charges (8 atoms, 720 k-points): 29 s on 4 vCPUs (Intel Xeon)."]}}